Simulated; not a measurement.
{"material": "Sn(100) on Si-ended RuSi(111) (caesium chloride structure)", "family": "metal films on silicides and a germanide", "design": {"metal": "Sn(100)", "substrate": "RuSi(111):Si"}, "interface": "Sn(100) on Si-ended RuSi(111) (caesium chloride structure)", "metal_structure": "β-tin", "model": "A clean film on a clean face, at 0 K. It is strained to a common cell with at least six of its atoms to a layer, and never to a smaller one or a multiple of that, even where the two lattices match, so it usually meets the face at many different sites. The work of adhesion is the work to part them, or twice the metal's surface energy if that is less. The contact angle follows from it by the Young–Dupré equation.", "method": "r²SCAN+rVV10 with PAW at 450 eV, in the DFT code. The learned potential PET-MAD searched for the face's reconstruction and the film's placing, and DFT relaxed the lowest that it found, with the ceramic's lower half held and the film's outer layers rigid. There is no dipole correction. Each material's crystal and surface energy, and an insulator's band edges, were calculated once beforehand, and aren't among this design's timed runs.", "check_against_measurements": {"summary": "No measurement of wetting was found for these crystals, so the values are unchecked. On insulating oxides and halides, the same method's changes were 0.73 J/m² off, against 0.84 for predicting none.", "properties": {}}, "known_limit": "The work to part is the strained film's, while the metal's surface energy is the unstrained one. The contact angle, the cap on the work of adhesion and any interface energy therefore mix the two, and may be biased where the strain changes the film's area by over 5%, as it does in this cell. The size of that bias wasn't calculated.", "warnings": ["This face's ending names its highest atoms, or an ionic crystal's highest cation, which needn't make up its whole outer plane."], "caution": "Some of these results are doubtful; see the notes after them.", "work_of_adhesion_J_per_m2": 1.19, "work_to_part_J_per_m2": 1.49, "work_to_part_before_sides_relax_J_per_m2": 2.04, "work_to_part_by_PET_MAD_J_per_m2": 1.1, "given_back_as_sides_relax_J_per_m2": {"film": 0.45, "ceramic": 0.1}, "contact_angle_degrees": 0, "metal_surface_energy_J_per_m2": 0.59, "ceramic_surface_energy_mean_of_both_faces_J_per_m2": 2.55, "first_layer_above_highest_ceramic_atom_angstrom": 2.29, "first_layer_to_nearest_ceramic_atom": {"Sn–Ru": {"least_angstrom": 2.81, "mean_angstrom": 3.39, "film_atoms": 10, "film_atoms_near_the_least": 6, "near_means_within_angstrom": 0.35}, "Sn–Si": {"least_angstrom": 2.67, "mean_angstrom": 2.88, "film_atoms": 10, "film_atoms_near_the_least": 7, "near_means_within_angstrom": 0.35}}, "in_the_top_angstrom_of_a_cell_of_the_bare_face": "1 Si and 1 Ru", "area_angstrom2": 87.9, "film_principal_strains": [0.0154, -0.0648], "angle_as_laid_between_film_shortest_in_plane_bond_and_face_shortest_repeat_degrees": 0.0, "k_mesh": [3, 3, 1], "crystals": ["RuSi is indexed in Pm-3m, with a = 2.908 Å, as DFT relaxed it. It started from the Materials Project's entry mp-381, which PET-MAD relaxed first."], "structure_relaxed_by_PET_MAD": {"cell_angstrom": [[-4.113, 7.123, 0.0], [-8.225, -7.123, 0.0], [0.0, 0.0, 30.148]], "elements": ["Ru", "Ru", "Ru", "Ru", "Ru", "Ru", "Si", "Si", "Si", "Si", "Si", "Si", "Ru", "Ru", "Ru", "Ru", "Ru", "Ru", "Si", "Si", "Si", "Si", "Si", "Si", "Ru", "Ru", "Ru", "Ru", "Ru", "Ru", "Si", "Si", "Si", "Si", "Si", "Si", "Ru", "Ru", "Ru", "Ru", "Ru", "Ru", "Si", "Si", "Si", "Si", "Si", "Si", "Ru", "Ru", "Ru", "Ru", "Ru", "Ru", "Si", "Si", "Si", "Si", "Si", "Si", "Sn", "Sn", "Sn", "Sn", "Sn", "Sn", "Sn", "Sn", "Sn", "Sn", "Sn", "Sn", "Sn", "Sn", "Sn", "Sn", "Sn", "Sn", "Sn", "Sn", "Sn", "Sn", "Sn", "Sn", "Sn", "Sn", "Sn", "Sn", "Sn", "Sn", "Sn", "Sn", "Sn", "Sn", "Sn", "Sn", "Sn", "Sn", "Sn", "Sn"], "positions_angstrom": [[-4.113, 2.374, 5.5], [-10.282, -1.187, 5.5], [-2.056, -1.187, 5.5], [-8.226, -4.749, 5.5], [-6.169, -1.187, 5.5], [-8.226, 2.374, 5.5], [-8.226, -0.0, 6.13], [-6.169, 3.562, 6.13], [-6.169, -3.562, 6.13], [-4.113, -0.0, 6.13], [-2.056, 3.562, 6.13], [-0.0, -0.0, 6.13], [-6.169, 1.187, 7.111], [-4.113, 4.749, 7.111], [-4.113, -2.374, 7.111], [-2.056, 1.187, 7.111], [-8.225, -2.374, 7.111], [-10.282, 1.187, 7.111], [-4.113, 2.374, 7.823], [-10.282, -1.187, 7.823], [-2.056, -1.187, 7.823], [-8.225, -4.749, 7.823], [-6.169, -1.187, 7.823], [-8.225, 2.374, 7.823], [-8.225, 0.0, 8.686], [-6.169, 3.562, 8.686], [-6.169, -3.562, 8.686], [-4.113, 0.0, 8.686], [-2.056, 3.562, 8.686], [0.0, 0.0, 8.686], [-6.174, 1.192, 9.503], [-4.113, 4.74, 9.501], [-4.115, -2.37, 9.492], [-2.057, 1.181, 9.499], [-8.223, -2.375, 9.499], [-10.287, 1.184, 9.498], [-4.115, 2.365, 10.353], [-10.28, -1.191, 10.334], [-2.048, -1.204, 10.34], [-8.23, -4.744, 10.342], [-6.171, -1.18, 10.341], [-8.233, 2.379, 10.346], [-8.245, 0.024, 11.226], [-6.166, 3.551, 11.28], [-6.186, -3.557, 11.263], [-4.118, 0.015, 11.263], [-10.268, -3.598, 11.257], [-8.231, -7.149, 11.243], [-6.186, 1.19, 12.026], [-4.089, 4.727, 12.018], [-4.113, -2.362, 12.001], [-2.05, 1.162, 12.006], [-8.222, -2.362, 12.014], [-10.312, 1.195, 12.012], [-4.126, 2.272, 12.801], [-10.29, -1.223, 12.744], [-2.021, -1.298, 12.759], [-8.232, -4.691, 12.789], [-6.167, -1.147, 12.765], [-8.337, 2.444, 12.769], [-12.753, 3.2, 15.86], [-12.359, 5.755, 14.67], [-5.745, 7.807, 14.693], [-6.909, 1.269, 14.794], [-5.815, 5.016, 16.082], [-9.433, 2.754, 16.002], [-8.482, 5.211, 14.748], [-10.902, 0.589, 14.718], [-8.388, 8.131, 15.999], [-7.507, 11.197, 14.756], [-10.335, 0.963, 18.795], [-9.516, 3.864, 18.736], [-2.953, 5.262, 18.794], [-8.69, 6.657, 18.719], [-7.862, 9.574, 18.693], [-13.093, 2.16, 18.653], [-12.286, 5.041, 18.77], [-5.694, 6.487, 18.723], [-11.442, 7.862, 18.775], [-6.53, 3.55, 18.727], [-12.844, 2.988, 21.715], [-12.022, 5.837, 21.715], [-5.442, 7.262, 21.715], [-7.087, 1.563, 21.715], [-6.264, 4.412, 21.715], [-9.76, 2.988, 21.715], [-8.937, 5.837, 21.715], [-10.582, 0.138, 21.715], [-8.115, 8.686, 21.715], [-7.292, 11.536, 21.715], [-10.377, 0.85, 24.648], [-9.554, 3.7, 24.648], [-2.974, 5.124, 24.648], [-8.732, 6.549, 24.648], [-7.909, 9.399, 24.648], [-13.05, 2.275, 24.648], [-12.227, 5.125, 24.648], [-5.647, 6.549, 24.648], [-11.405, 7.974, 24.648], [-6.47, 3.7, 24.648]]}, "structure_relaxed_by_DFT": {"cell_angstrom": [[-4.113, 7.123, 0.0], [-8.225, -7.123, 0.0], [0.0, 0.0, 30.148]], "elements": ["Ru", "Ru", "Ru", "Ru", "Ru", "Ru", "Si", "Si", "Si", "Si", "Si", "Si", "Ru", "Ru", "Ru", "Ru", "Ru", "Ru", "Si", "Si", "Si", "Si", "Si", "Si", "Ru", "Ru", "Ru", "Ru", "Ru", "Ru", "Si", "Si", "Si", "Si", "Si", "Si", "Ru", "Ru", "Ru", "Ru", "Ru", "Ru", "Si", "Si", "Si", "Si", "Si", "Si", "Ru", "Ru", "Ru", "Ru", "Ru", "Ru", "Si", "Si", "Si", "Si", "Si", "Si", "Sn", "Sn", "Sn", "Sn", "Sn", "Sn", "Sn", "Sn", "Sn", "Sn", "Sn", "Sn", "Sn", "Sn", "Sn", "Sn", "Sn", "Sn", "Sn", "Sn", "Sn", "Sn", "Sn", "Sn", "Sn", "Sn", "Sn", "Sn", "Sn", "Sn", "Sn", "Sn", "Sn", "Sn", "Sn", "Sn", "Sn", "Sn", "Sn", "Sn"], "positions_angstrom": [[-4.113, 2.374, 5.5], [-10.282, -1.187, 5.5], [-2.056, -1.187, 5.5], [-8.226, -4.749, 5.5], [-6.169, -1.187, 5.5], [-8.226, 2.374, 5.5], [-8.226, -0.0, 6.13], [-6.169, 3.562, 6.13], [-6.169, -3.562, 6.13], [-4.113, -0.0, 6.13], [-2.056, 3.562, 6.13], [-0.0, -0.0, 6.13], [-6.169, 1.187, 7.111], [-4.113, 4.749, 7.111], [-4.113, -2.374, 7.111], [-2.056, 1.187, 7.111], [-8.225, -2.374, 7.111], [-10.282, 1.187, 7.111], [-4.113, 2.374, 7.823], [-10.282, -1.187, 7.823], [-2.056, -1.187, 7.823], [-8.225, -4.749, 7.823], [-6.169, -1.187, 7.823], [-8.225, 2.374, 7.823], [-8.225, 0.0, 8.686], [-6.169, 3.562, 8.686], [-6.169, -3.562, 8.686], [-4.113, 0.0, 8.686], [-2.056, 3.562, 8.686], [0.0, 0.0, 8.686], [-6.171, 1.196, 9.487], [-4.11, 4.74, 9.484], [-4.112, -2.371, 9.476], [-2.052, 1.184, 9.482], [-8.224, -2.37, 9.486], [-10.29, 1.193, 9.489], [-4.112, 2.363, 10.36], [-10.29, -1.171, 10.345], [-2.038, -1.213, 10.345], [-8.228, -4.731, 10.348], [-6.163, -1.172, 10.347], [-8.239, 2.377, 10.349], [-8.254, 0.04, 11.209], [-6.164, 3.558, 11.238], [-6.189, -3.546, 11.238], [-4.122, 0.025, 11.224], [-10.254, -3.611, 11.231], [-8.226, -7.161, 11.208], [-6.194, 1.222, 12.008], [-4.066, 4.705, 11.996], [-4.102, -2.358, 11.974], [-2.034, 1.147, 11.968], [-8.227, -2.336, 11.977], [-10.329, 1.22, 12.007], [-4.089, 2.222, 12.835], [-10.251, -1.219, 12.751], [-2.014, -1.36, 12.77], [-8.258, -4.666, 12.839], [-6.191, -1.113, 12.738], [-8.38, 2.475, 12.784], [-12.965, 3.218, 15.564], [-12.196, 5.826, 14.709], [-5.585, 7.593, 14.66], [-6.862, 1.433, 14.79], [-5.928, 4.745, 15.928], [-9.452, 2.822, 15.777], [-8.58, 5.395, 14.69], [-10.811, 0.472, 14.743], [-8.223, 8.305, 15.741], [-7.491, 11.288, 14.699], [-10.292, 1.023, 18.544], [-9.484, 3.92, 18.503], [-2.91, 5.341, 18.495], [-8.641, 6.73, 18.505], [-7.799, 9.631, 18.459], [-13.064, 2.1, 18.321], [-12.282, 4.951, 18.588], [-5.688, 6.417, 18.421], [-11.45, 7.746, 18.429], [-6.521, 3.427, 18.557], [-12.831, 2.963, 21.469], [-12.008, 5.813, 21.469], [-5.428, 7.237, 21.469], [-7.073, 1.538, 21.469], [-6.25, 4.388, 21.469], [-9.746, 2.963, 21.469], [-8.924, 5.813, 21.469], [-10.569, 0.114, 21.469], [-8.101, 8.662, 21.469], [-7.279, 11.511, 21.469], [-10.363, 0.826, 24.403], [-9.541, 3.676, 24.403], [-2.96, 5.1, 24.403], [-8.718, 6.525, 24.403], [-7.896, 9.374, 24.403], [-13.036, 2.251, 24.403], [-12.214, 5.1, 24.403], [-5.634, 6.525, 24.403], [-11.391, 7.95, 24.403], [-6.456, 3.676, 24.403]]}, "work_of_adhesion_is_capped": "The calculated work to part is larger than the metal's own work of cohesion, so the work of adhesion is the latter. The work to part is the interface's, and a margin of under about 0.1 J/m² doesn't settle which would break first.", "notes_on_the_results": {"warnings": ["The first layer has been pulled out of shape. For 4 of its 10 Sn, the nearest atom of the film's other layers is 3.94 to 4.04 Å away, against 3.03 Å as it was laid. Parting the film just behind that layer wasn't calculated."]}, "run_times": ["search of a film's placings with PET-MAD (100 atoms): 69 s on 16 vCPUs (AMD EPYC).", "r²SCAN+rVV10 relaxation of a slab, 6 runs (40 to 100 atoms): 40 to 672 s each on 16 vCPUs (AMD EPYC, Intel Xeon)."]}